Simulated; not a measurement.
{"formula": "NaLiWS4", "space_group": "Cmcm", "property": "relaxed structure and formation energy", "method": {"name": "r²SCAN+rVV10", "program": "dft"}, "notes": ["A learned potential took the relaxation's first steps, and DFT finished it. No distortion of lower symmetry was looked for, except any that an order of spins or orbitals brings, so the crystal may be unstable against one.", "The values with spin–orbit coupling rest on a further run, with no atom moved. All the others leave it out.", "The hull is built from a list of measured and predicted phases of these elements, in the same method. Most of those were relaxed by a learned potential and then loosely by DFT, which in a few left the potential's cell as it was.", "In our tests the cohesive energies of 22 transition metals missed by 0.4 eV per atom on average, and a compound carries its elements' errors in proportion.", "A label such as S1 counts that element's sites, in the structure's order.", "The formation energy is relative to bcc Na, bcc Li, bcc W and orthorhombic S₈.", "Our list of phases has no other structure of this formula, so none was compared.", "The gap in r²SCAN+rVV10 is typically 20 to 30% too narrow, by our tests."], "values": {"formation_energy_eV_per_atom": -0.953, "energy_above_hull_meV_per_atom": 61, "cohesive_energy_eV_per_atom": 4.3, "band_gap_eV": 1.79, "gap_is_direct": false, "least_direct_gap_eV": 2.05, "density_g_per_cm3": 3.39, "volume_Å3_per_atom": 23.96, "magnetic_order": "none", "formation_energy_with_spin_orbit_eV_per_atom": -0.945, "band_gap_with_spin_orbit_eV": 1.79, "least_direct_gap_with_spin_orbit_eV": 2.04, "dimensions_of_bonding": 3, "is_polar": false, "nearest_neighbours_Å": {"W–S": 2.18, "Li–S": 2.46, "Na–S": 2.83}, "neighbours": {"Na": "6 S (4 at 2.83 and 2 at 2.85 Å) [NaS₆ octahedron]", "Li": "4 S (2 at 2.46 and 2 at 2.50 Å) [LiS₄ tetrahedron, angles 91 to 121°]", "W": "4 S (2 at 2.18 and 2 at 2.21 Å) [WS₄ tetrahedron]", "S1": "1 W at 2.18 Å, 1 Li at 2.50 Å and 1 Na at 2.85 Å", "S2": "1 W at 2.21 Å, 1 Li at 2.46 Å and 2 Na at 2.83 Å"}, "shortest_distances_of_other_pairs_Å": {"Li–W": 3.06, "Na–Na": 3.96}, "lowest_mixture_of_other_formulas": [{"formula": "WS2", "space_group": "P6_3/mmc", "share_of_atoms": 0.429, "formation_energy_eV_per_atom": -0.916, "structure_is_from": "the Materials Project"}, {"formula": "Li2S", "space_group": "Fm-3m", "share_of_atoms": 0.214, "formation_energy_eV_per_atom": -1.511, "structure_is_from": "the Materials Project"}, {"formula": "NaS2", "space_group": "I-42d", "share_of_atoms": 0.214, "formation_energy_eV_per_atom": -0.716, "structure_is_from": "the Materials Project"}, {"formula": "Na2S2", "space_group": "P6_3/mmc", "share_of_atoms": 0.143, "formation_energy_eV_per_atom": -1.01, "structure_is_from": "the Materials Project"}], "energy_above_that_mixture_meV_per_atom": 61}, "structure": {"cell": {"a": 7.538, "b": 11.241, "c": 7.917}, "sites": [["Na", "4a", 0, 0, 0], ["Li", "4c", 0, 0.3635, 0.25], ["W", "4c", 0, 0.6357, 0.25], ["S", "8f", 0, 0.2533, 0.5243], ["S", "8g", 0.2331, 0.517, 0.25]], "relaxed_in": "r²SCAN+rVV10", "before_relaxation": {"source": "a calculated one from the Alexandria database", "space_group": "Cmcm", "cell": {"a": 7.711, "b": 11.53, "c": 8.033}, "sites": [["Na", "4a", 0, 0, 0], ["Li", "4c", 0, 0.3671, 0.25], ["W", "4c", 0, 0.6342, 0.25], ["S", "8f", 0, 0.2569, 0.5259], ["S", "8g", 0.23, 0.518, 0.25]]}}, "notes_on_the_results": {"notes": ["Through its 6 S, Na shares edges with 2 Na, and corners with 6 Li and 6 W. Through its 4 S, Li shares an edge with 1 W, and corners with 6 Na and 2 W. Through its 4 S, W shares an edge with 1 Li, and corners with 6 Na and 2 Li.", "No moments survive from a start with parallel spins.", "The band gap is indirect, from the zone-boundary point k = (0, 1, 0) to Γ. The least direct gap lies at a point near k = (0, 0.74, 0). Here k is in the reciprocal axes of the conventional cell."], "on_the_method": {"known_error": "On compounds with a large volume per atom in our tests, it missed measured formation enthalpies by 0.06 eV per atom and volumes by 1.7% on average. Its competing phases and elements may have used any of our builds. Put on one zero, their energies agreed within 0.13 meV per atom in nine of ten, but about one magnetic run in fifty ended in another state."}}, "run_times": {"relaxation_and_ground_state": ["r²SCAN+rVV10 single point, 3 runs (14 atoms): from 8 s (3×3×3 k-mesh) to 26 s (36 k-points, spin-polarised) on 4 vCPUs (Intel Xeon), summing to 46 s.", "r²SCAN+rVV10 relaxation (14 atoms, 36 k-points, 5 steps): 9 s on 16 vCPUs (Intel Xeon).", "r²SCAN+rVV10 single point with band energies (14 atoms, 36 k-points, bands at 55 k-points): 9 s on 16 vCPUs (Intel Xeon).", "r²SCAN+rVV10 single point with band energies (14 atoms, 36 k-points, bands at 16 k-points): 13 s on 4 vCPUs (Intel Xeon).", "r²SCAN+rVV10+SOC single point with band energies (14 atoms, 3×3×3 k-mesh, bands at 13 k-points): 11 s on 16 vCPUs (Intel Xeon).", "Together these used 12 vCPU-minutes."]}}